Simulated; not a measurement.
{"formula": "Y3CuO6", "space_group": "P-1", "property": "point defect", "of": {"defect": "Mg on Y's site", "site": ["Y", "2i", 0.3908, 0.468, 0.73]}, "method": {"name": "HSE06 supercell at one k-point, with the atoms held where r²SCAN left them after a search in PBEsol, and corrected for its size", "program": "VASP 6.6.1, with our DFT code for the band gap and the permittivities, and pydefect 0.10.1 for the correction", "known_error": "Only two deep acceptors' levels were checked, which were 0.06 and 0.13 eV deeper than measured."}, "notes": ["Charges from +1 to −1 were calculated, in a supercell of 60 atoms whose images lie 9.9 Å apart. There, at one mean-value k-point, away from Γ, VASP relaxed eleven defect structures with PBEsol, and then, with r²SCAN, the best at each charge that the defect held. A relaxation stops, often at its first step in the second functional, once it is predicted to gain under 4 meV more in the first or 8 meV in the second, and that gain is counted. One that runs out of steps may have up to 50 meV left. The size correction (after Kumagai and Oba) uses a static permittivity of 12 to 21 by axis. Of two sites it is on the one that is lowest at a charge of −1, by 0.22 eV in PBEsol. Its other charges were started only there, and on another site its levels may differ.", "This Mg has no valence electron left to give once the defect's charge is −1, so at +1 the further holes are on the host's atoms. Only the nearest neighbours are listed, so longer bonds may be left out.", "The remaining notes are on the crystal's structure and ground state.", "In our tests on oxides and fluorides of Cu or Ag that is beyond divalent, the gap in r²SCAN was typically 45 to 65% narrower than HSE06's, which may itself be too wide."], "caution": "Some of these results are doubtful; see the notes after them.", "structure": {"cell": {"a": 3.579, "b": 5.394, "c": 6.826, "alpha": 91.11, "beta": 102.29, "gamma": 91.53}, "sites": [["Y", "1a", 0, 0, 0], ["Y", "2i", 0.3908, 0.468, 0.73], ["Cu", "1b", 0, 0, 0.5], ["O", "2i", 0.1236, 0.8049, 0.302], ["O", "2i", 0.1499, 0.2904, 0.388], ["O", "2i", 0.4798, 0.7428, 0.9788]], "relaxed_in": "r²SCAN", "starting_structure": "a calculated one from the Open Quantum Materials Database"}, "values": {"host_band_gap_eV": 2.26, "stable_charges": [1, -1], "transition_levels": [{"charges": "+1/-1", "above_valence_band_eV": 1.21, "below_conduction_band_eV": 1.05}]}, "ground_state": {"method": "r²SCAN", "program": "our DFT code", "energy_above_hull_meV_per_atom": 20, "magnetic_order": "none"}, "notes_on_the_results": {"notes": ["VASP then ran HSE06 on three of the defect's structures and on the perfect cell, with the atoms held. Those are the states that were stable in r²SCAN or might become so, and the hybrid hasn't tested any other charge. The valence-band top is the perfect cell's highest level, moved by r²SCAN's step from its k-point to the true top, and the gap of 2.3 eV is HSE06's by our DFT code.", "As the Fermi level rises through the gap, the defect's charge goes from +1 to −1. (+1/−1) lies 1.21 eV above the valence-band top and 1.05 eV below the conduction-band bottom. It takes more than one electron at once (negative U), and there the charge 0 lies 0.28 eV higher.", "Counting from the valence-band top, the study from r²SCAN's energies, in the same gap, has (+1/−1) at 1.12 eV.", "At a charge of −1, it has 5 O at 1.98 to 2.44 Å, where Y had 7 O at 2.20 to 2.47 Å (of which 2 O are now 2.62 to 2.93 Å away), and lies 0.3 Å off the site. At a charge of +1, it has 6 O at 2.00 to 2.33 Å, where Y had 7 O at 2.20 to 2.47 Å (of which 1 O is now 2.59 Å away), and lies 0.4 Å off the site, and one O atom has moved 1.1 Å off its site, and two O have formed a bond of 1.52 Å.", "At a charge of +1, HSE06 leaves a force of 0.8 eV/Å, net of any in the perfect cell, on an atom, so that state might gain up to some tenths of an eV by relaxing."]}, "run_times": {"this_property": ["Our DFT code, r²SCAN single point (10 atoms, 84 k-points): 9 s on 4 vCPUs (AMD EPYC).", "Our DFT code, HSE06 single point with band energies (10 atoms, 128 k-points, bands at 1 k-point): 2.6 min on 16 vCPUs (AMD EPYC).", "Our DFT code, r²SCAN single point with band energies (10 atoms, 144 k-points, bands at 4 k-points): 10 s on 4 vCPUs (AMD EPYC).", "Our DFT code, r²SCAN DFPT Γ-point phonons, permittivity and Born charges with their ground state (10 atoms, 192 k-points, further k-points of its own for the field's response): 38 s on 16 vCPUs (Intel Xeon).", "pydefect, finite-size charge corrections, 12 runs: 2 to 3 s each on 4 vCPUs, summing to 29 s.", "Its runs, timed or not, include those on the perfect crystal, and the semilocal search for the defect's structures."]}}